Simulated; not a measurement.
{"formula": "MgAl2O4", "space_group": "Fd-3m", "property": "quasiparticle band gap", "method": {"name": "G₀W₀ from r²SCAN, without phonons or spin–orbit coupling", "program": "dft", "known_error": "In our tests on 11 crystals to which it gave over 7 eV, G₀W₀ from r²SCAN missed the measured band gap by 0.45 eV on average and by up to 0.9, and was too wide in all five oxides and too narrow in three of four fluorides."}, "notes": ["Excitons absorb light below this gap: by some tens of meV in a covalent semiconductor, by up to several tenths of an eV in an oxide, and by 1 to 4 eV where molecular ions or separate groups, such as NO₂⁻ or VO₄³⁻, hold them.", "The DFT code gives the quasiparticle levels, and our own scripts extrapolate them in plane waves and k-points and interpolate them onto a denser mesh of k-points.", "Coordinates of k are in the reciprocal axes of the conventional cell."], "caution": "Some of these results are doubtful; see the notes after them.", "values": {"band_gap_eV": 8.74, "gap_type": "direct, or nearly so", "valence_top_at": "Γ", "conduction_bottom_at": "Γ", "least_direct_gap_eV": 8.74, "numerical_error_eV": 0.07, "quasiparticle_weight_at_valence_top": 0.82, "quasiparticle_weight_at_conduction_bottom": 0.87, "gap_between_the_same_states_in_r²SCAN_eV": 6.21, "gap_between_the_same_states_with_bare_exchange_eV": 15.8}, "structure": {"origin_choice": 2, "cell": {"a": 8.084}, "sites": [["Mg", "8a", 0.125, 0.125, 0.125], ["Al", "16d", 0.5, 0.5, 0.5], ["O", "32e", 0.2636, 0.2636, 0.2636]], "relaxed_in": "r²SCAN", "starting_structure": "a measured one from the Crystallography Open Database"}, "ground_state": {"method": "r²SCAN", "program": "dft", "energy_above_hull_meV_per_atom": 0, "band_gap_eV": 6.2, "magnetic_order": "none"}, "notes_on_the_results": {"notes": ["Other k-points, in another valley or along a flat band, lie so near an edge in energy that whether the gap is direct is too close to tell.", "In r²SCAN the valence-band top is at a point near k = (0.24, 0.24, 0.05), where G₀W₀'s band is too near its own top to tell which is higher.", "On 64 k-points, with the screening and the empty bands cut off at 100 eV, G₀W₀'s gap is an unconverged 8.20 eV. Extrapolating the mesh, from 16 and 64 points, changes that by −0.01 eV. Extrapolating the basis, by runs with harder PAW files and cutoffs of up to 400 eV on a coarser mesh, and by a remainder that is fitted to higher cutoffs in small cells, changes it by +0.56 eV. The numerical error is about ±0.07 eV, mostly from the basis."]}, "run_times": {"this_property": ["G₀W₀@r²SCAN quasiparticle energies with their ground state, 5 runs (14 atoms): from 8 s (4 k-points, 340 bands, 100 eV screening cutoff) to 2.0 min (4 k-points, 1,313 bands, 260 eV screening cutoff) on 4 vCPUs (Intel Xeon), summing to 4.2 min.", "G₀W₀@r²SCAN quasiparticle energies with their ground state (14 atoms, 4 k-points, 2,455 bands, 400 eV screening cutoff): 3.4 min on 16 vCPUs (Intel Xeon).", "r²SCAN single point with band energies (14 atoms, 4×4×4 k-mesh, bands at 4 k-points): 2 s on 4 vCPUs (Intel Xeon).", "Together these used 71 vCPU-minutes."]}}